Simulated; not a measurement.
{"formula": "Bi4GeS7", "space_group": "P-3m1", "property": "electronic permittivity and Born charges", "method": {"name": "HSE06 perturbation theory, with the ions held, on the structure from r²SCAN+rVV10", "program": "dft", "known_error": "In our tests of HSE06 on 19 crystals without moments, the electronic permittivity was typically 2% from the measured one, and at worst 35% too low."}, "notes": ["The indices and the reflectance, at normal incidence, hold well below the gap and above the vibrations, and the polarisability is by Clausius and Mossotti's relation. A single permittivity is a mean over directions, and the single index and the reflectance follow from the mean electronic permittivity. The principal indices are listed lowest first, and the birefringence is their spread.", "Tensors have x along a and y in the plane of a and b, and a Born tensor is that of the atom at its site's listed position, with a row for each direction of the field. An element's sites are numbered in the structure's order.", "The remaining notes are on the crystal's structure and ground state.", "The ground state's two gaps alone don't show whether spin–orbit coupling has inverted the bands.", "Without spin–orbit coupling, the gap in r²SCAN+rVV10 of a compound of Pb, Bi or Po can be far wider than the real one, as it is in PbTe and Bi₂Te₃.", "With spin–orbit coupling a gap in r²SCAN+rVV10 is usually too narrow, unless the bands are inverted, so it needn't be nearer the real one than the gap without."], "caution": "Some of these results are doubtful; see the notes after them.", "structure": {"cell": {"a": 3.984, "c": 21.875}, "sites": [["Bi", "2d", "1/3", "2/3", 0.1546], ["Bi", "2d", "1/3", "2/3", 0.4142], ["Ge", "1a", 0, 0, 0], ["S", "1b", 0, 0, 0.5], ["S", "2c", 0, 0, 0.2208], ["S", "2d", "1/3", "2/3", 0.652], ["S", "2d", "1/3", "2/3", 0.9321]], "relaxed_in": "r²SCAN+rVV10", "starting_structure": "a calculated one, made by putting other elements into a structure from the Materials Project or the Crystallography Open Database and relaxing it with the learned potential PET-OMat"}, "values": {"electronic_permittivity": 12.4, "refractive_index": 3.52, "principal_refractive_indices": [2.906, 3.791, 3.791], "birefringence": 0.885, "reflectance_below_the_gap": 0.311, "electronic_polarisability_Å3_per_formula_unit": 56.8, "electronic_permittivity_tensor": [[14.4, 0, 0], [0, 14.4, 0], [0, 0, 8.44]], "born_charges_e": [{"site": "Bi1", "mean": 5.13, "tensor": [[6.42, 0, 0], [0, 6.42, 0], [0, 0, 2.54]]}, {"site": "Bi2", "mean": 4.96, "tensor": [[6.15, 0, 0], [0, 6.15, 0], [0, 0, 2.58]]}, {"site": "Ge", "mean": 4.47, "tensor": [[5.64, 0, 0], [0, 5.64, 0], [0, 0, 2.13]]}, {"site": "S1", "mean": -3.91, "tensor": [[-4.37, 0, 0], [0, -4.37, 0], [0, 0, -2.99]]}, {"site": "S2", "mean": -3.19, "tensor": [[-4.22, 0, 0], [0, -4.22, 0], [0, 0, -1.13]]}, {"site": "S3", "mean": -3.0, "tensor": [[-3.96, 0, 0], [0, -3.96, 0], [0, 0, -1.08]]}, {"site": "S4", "mean": -4.18, "tensor": [[-5.02, 0, 0], [0, -5.02, 0], [0, 0, -2.48]]}]}, "ground_state": {"method": "r²SCAN+rVV10", "program": "dft", "energy_above_hull_meV_per_atom": 55, "magnetic_order": "none"}, "notes_on_the_results": {"notes": ["Where the gap without exact exchange is narrow or closed, as it is here, HSE06's electronic permittivity can be far off. In our test on PbS, as HSE06 relaxed it, it was 24% too low.", "Spin–orbit coupling more than halves the gap in r²SCAN+rVV10, so these values, which leave it out, may be far off.", "The structure's stability wasn't tested in HSE06. In r²SCAN+rVV10 a vibration at Γ is imaginary, at 60i cm⁻¹."]}, "run_times": {"this_property": ["HSE06 single point (12 atoms, 36 k-points): 15 s on 16 vCPUs (AMD EPYC).", "HSE06 DFPT permittivity and Born charges with their ground state (12 atoms, 36 k-points, 200-point k-mesh for the field's response in a reduced basis, 1,296-point k-mesh for the sum of the electric susceptibility, 9-point k-mesh for the exact exchange in that response): 19 min on 32 vCPUs (Intel Xeon).", "Together these used 10 vCPU-hours."]}}